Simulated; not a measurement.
{"series": "Core levels after adsorption of the carboxylic acids, RCOOH, on bare Mo(110)", "what_changes": "the group R", "about": "These values are gathered from the members' own records, and the series may have further members that aren't given here. A pair of members is compared in the methods that have both. The methods disagree on it if two put it in opposite orders, each by more than any stated margin, and it's otherwise too close to tell if one is within that margin. Signs are counted likewise. A percentage is null where the mean size is within the margin. Agreement between methods doesn't show that they're right.", "quantities": [{"quantity": "O 1s binding energy from the Fermi level, in eV", "methods_and_checks": ["Plane-wave PAW DFT in VASP 6.6.1, as the difference of total energies with and without a core hole, corrected on a surface for the hole's periodic images. Each functional takes the same structure, which r²SCAN+rVV10 in our DFT code relaxed, mostly from a learned potential's proposal. Each element's binding energies are tied to one measured line, so the functionals' agreement on their size shows little, and it's their changes between members that test them. The runs have a frozen core, and on our test molecules r²SCAN's 2p shifts of Al, Si, P and S were on average 6 to 7% larger than all-electron PySCF's, by up to 0.6 eV, and some metals' were off by as large a share or more. A small shift whose initial- and final-state parts nearly cancel can be off by a larger one. A member with unlike atoms of an element gives the sort that its note names. Unless the quantity names an element, that atom can be of another element from one member to the next, as the one that binds comes first. Outside metals each face has its own zero, its vacuum level, so a change of binding energy between faces includes that of their potentials, and spectra wouldn't show it as it stands. Members can differ in their site and coverage, and their own records have the known errors."], "members": [{"member": "HCOOH", "note": "1s of O in HCOOH, bonded to C, and to 2 Mo of the surface", "r²SCAN": 531.31, "RPBE": 531.35, "PBEsol": 531.54}, {"member": "AcOH", "note": "1s of O in AcOH, bonded to C, and to 3 Mo of the surface", "r²SCAN": 531.77, "RPBE": 531.8, "PBEsol": 532.0}, {"member": "EtCOOH", "note": "1s of O in EtCOOH, bonded to C, and to 3 Mo of the surface; its sort is unchecked against measurements", "r²SCAN": 531.76, "RPBE": 531.78, "PBEsol": 531.99}, {"member": "tBuCOOH", "note": "1s of O in tBuCOOH, bonded to C, and to 3 Mo of the surface; its sort is unchecked against measurements", "r²SCAN": 531.8, "RPBE": 531.81, "PBEsol": 532.03}, {"member": "CF3COOH", "note": "1s of O in CF3COOH, bonded to C, and to 2 Mo of the surface; its sort is unchecked against measurements", "r²SCAN": 531.42, "RPBE": 531.43, "PBEsol": 531.62}], "agreement": {"margin": 0.1, "all methods": {"on_each_member's_sign": {"agree": 5, "disagree": 0}, "on_each_pair's_order": {"agree": 6, "disagree": 0, "too_close_to_tell": 4}}, "RPBE against r²SCAN": {"on_each_member's_sign": {"agree": 5, "disagree": 0}, "on_each_pair's_order": {"agree": 6, "disagree": 0, "too_close_to_tell": 4}, "mean_difference": 0.022, "mean_absolute_difference_as_percent_of_the_mean_size": 0.0, "mean_absolute_difference_in_changes_between_members_as_percent_of_their_mean_size": 6.0}, "PBEsol against r²SCAN": {"on_each_member's_sign": {"agree": 5, "disagree": 0}, "on_each_pair's_order": {"agree": 6, "disagree": 0, "too_close_to_tell": 4}, "mean_difference": 0.224, "mean_absolute_difference_as_percent_of_the_mean_size": 0.0, "mean_absolute_difference_in_changes_between_members_as_percent_of_their_mean_size": 4.5}}}, {"quantity": "shift of the named atom's line from the free molecule's, in eV", "methods_and_checks": ["Plane-wave PAW DFT in VASP 6.6.1, as the difference of total energies with and without a core hole, corrected on a surface for the hole's periodic images. Each functional takes the same structure, which r²SCAN+rVV10 in our DFT code relaxed, mostly from a learned potential's proposal. Each element's binding energies are tied to one measured line, so the functionals' agreement on their size shows little, and it's their changes between members that test them. The runs have a frozen core, and on our test molecules r²SCAN's 2p shifts of Al, Si, P and S were on average 6 to 7% larger than all-electron PySCF's, by up to 0.6 eV, and some metals' were off by as large a share or more. A small shift whose initial- and final-state parts nearly cancel can be off by a larger one. A member with unlike atoms of an element gives the sort that its note names. Unless the quantity names an element, that atom can be of another element from one member to the next, as the one that binds comes first. Outside metals each face has its own zero, its vacuum level, so a change of binding energy between faces includes that of their potentials, and spectra wouldn't show it as it stands. Members can differ in their site and coverage, and their own records have the known errors."], "members": [{"member": "HCOOH", "note": "1s of O in HCOOH, bonded to C, and to 2 Mo of the surface; counted from free HCOOH's O bonded to C", "RPBE": -3.01, "PBEsol": -2.68}, {"member": "AcOH", "note": "1s of O in AcOH, bonded to C, and to 3 Mo of the surface; counted from free AcOH's O bonded to C", "RPBE": -1.85, "PBEsol": -1.52}, {"member": "EtCOOH", "note": "1s of O in EtCOOH, bonded to C, and to 3 Mo of the surface; counted from free EtCOOH's O bonded to C; its sort is unchecked against measurements", "RPBE": -1.72, "PBEsol": -1.4}, {"member": "tBuCOOH", "note": "1s of O in tBuCOOH, bonded to C, and to 3 Mo of the surface; counted from free tBuCOOH's O bonded to C; its sort is unchecked against measurements", "RPBE": -1.47, "PBEsol": -1.14}, {"member": "CF3COOH", "note": "1s of O in CF3COOH, bonded to C, and to 2 Mo of the surface; counted from free CF3COOH's O bonded to C; its sort is unchecked against measurements", "PBEsol": -3.12}]}, {"quantity": "C 1s binding energy from the Fermi level, in eV", "methods_and_checks": ["Plane-wave PAW DFT in VASP 6.6.1, as the difference of total energies with and without a core hole, corrected on a surface for the hole's periodic images. Each functional takes the same structure, which r²SCAN+rVV10 in our DFT code relaxed, mostly from a learned potential's proposal. Each element's binding energies are tied to one measured line, so the functionals' agreement on their size shows little, and it's their changes between members that test them. The runs have a frozen core, and on our test molecules r²SCAN's 2p shifts of Al, Si, P and S were on average 6 to 7% larger than all-electron PySCF's, by up to 0.6 eV, and some metals' were off by as large a share or more. A small shift whose initial- and final-state parts nearly cancel can be off by a larger one. A member with unlike atoms of an element gives the sort that its note names. Unless the quantity names an element, that atom can be of another element from one member to the next, as the one that binds comes first. Outside metals each face has its own zero, its vacuum level, so a change of binding energy between faces includes that of their potentials, and spectra wouldn't show it as it stands. Members can differ in their site and coverage, and their own records have the known errors."], "members": [{"member": "HCOOH", "note": "1s of C in HCOOH, bonded to H and 2 O, and to Mo of the surface", "r²SCAN": 286.17, "RPBE": 286.15, "PBEsol": 286.26}, {"member": "AcOH", "note": "1s of C in AcOH, bonded to 2 O and C, and to Mo of the surface", "r²SCAN": 286.59, "RPBE": 286.56, "PBEsol": 286.71}, {"member": "EtCOOH", "note": "1s of C in EtCOOH, bonded to 2 O and C, and to Mo of the surface; its sort is unchecked against measurements", "r²SCAN": 286.52, "RPBE": 286.49, "PBEsol": 286.64}, {"member": "tBuCOOH", "note": "1s of C in tBuCOOH, bonded to 2 O and C, and to Mo of the surface; its sort is unchecked against measurements", "r²SCAN": 286.43, "RPBE": 286.41, "PBEsol": 286.57}, {"member": "CF3COOH", "note": "1s of C in CF3COOH, bonded to 2 O and C, and to Mo of the surface; its sort is unchecked against measurements", "r²SCAN": 286.65, "RPBE": 286.61, "PBEsol": 286.75}], "agreement": {"margin": 0.1, "all methods": {"on_each_member's_sign": {"agree": 5, "disagree": 0}, "on_each_pair's_order": {"agree": 7, "disagree": 0, "too_close_to_tell": 3}}, "RPBE against r²SCAN": {"on_each_member's_sign": {"agree": 5, "disagree": 0}, "on_each_pair's_order": {"agree": 7, "disagree": 0, "too_close_to_tell": 3}, "mean_difference": -0.028, "mean_absolute_difference_as_percent_of_the_mean_size": 0.0, "mean_absolute_difference_in_changes_between_members_as_percent_of_their_mean_size": 4.5}, "PBEsol against r²SCAN": {"on_each_member's_sign": {"agree": 5, "disagree": 0}, "on_each_pair's_order": {"agree": 7, "disagree": 0, "too_close_to_tell": 3}, "mean_difference": 0.114, "mean_absolute_difference_as_percent_of_the_mean_size": 0.0, "mean_absolute_difference_in_changes_between_members_as_percent_of_their_mean_size": 10.7}}}, {"quantity": "shift from the substrate's own line, of a surface atom that the species has changed, in eV", "methods_and_checks": ["Plane-wave PAW DFT in VASP 6.6.1, as the difference of total energies with and without a core hole, corrected on a surface for the hole's periodic images. Each functional takes the same structure, which r²SCAN+rVV10 in our DFT code relaxed, mostly from a learned potential's proposal. Each element's binding energies are tied to one measured line, so the functionals' agreement on their size shows little, and it's their changes between members that test them. The runs have a frozen core, and on our test molecules r²SCAN's 2p shifts of Al, Si, P and S were on average 6 to 7% larger than all-electron PySCF's, by up to 0.6 eV, and some metals' were off by as large a share or more. A small shift whose initial- and final-state parts nearly cancel can be off by a larger one. A member with unlike atoms of an element gives the sort that its note names. Unless the quantity names an element, that atom can be of another element from one member to the next, as the one that binds comes first. Outside metals each face has its own zero, its vacuum level, so a change of binding energy between faces includes that of their potentials, and spectra wouldn't show it as it stands. Members can differ in their site and coverage, and their own records have the known errors."], "members": [{"member": "HCOOH", "note": "3d5/2 of surface Mo bonded to 10 Mo, and to O of the species", "r²SCAN": -0.04, "RPBE": -0.07, "PBEsol": -0.06}, {"member": "AcOH", "note": "3d5/2 of surface Mo bonded to 10 Mo, and to O of the species", "r²SCAN": -0.04, "RPBE": -0.06, "PBEsol": -0.05}, {"member": "EtCOOH", "note": "3d5/2 of surface Mo bonded to 10 Mo, and to O of the species; its sort is unchecked against measurements", "r²SCAN": -0.05, "RPBE": -0.07, "PBEsol": -0.05}, {"member": "tBuCOOH", "note": "3d5/2 of surface Mo bonded to 10 Mo, and to O of the species; its sort is unchecked against measurements", "r²SCAN": -0.05, "RPBE": -0.07, "PBEsol": -0.05}, {"member": "CF3COOH", "note": "3d5/2 of surface Mo bonded to 10 Mo, and to O of the species; its sort is unchecked against measurements", "r²SCAN": -0.04, "RPBE": -0.07, "PBEsol": -0.06}], "agreement": {"margin": 0.1, "all methods": {"on_each_member's_sign": {"agree": 0, "disagree": 0, "too_close_to_tell": 5}, "on_each_pair's_order": {"agree": 0, "disagree": 0, "too_close_to_tell": 10}}, "RPBE against r²SCAN": {"on_each_member's_sign": {"agree": 0, "disagree": 0, "too_close_to_tell": 5}, "on_each_pair's_order": {"agree": 0, "disagree": 0, "too_close_to_tell": 10}, "mean_difference": -0.024, "mean_absolute_difference_as_percent_of_the_mean_size": null, "mean_absolute_difference_in_changes_between_members_as_percent_of_their_mean_size": null}, "PBEsol against r²SCAN": {"on_each_member's_sign": {"agree": 0, "disagree": 0, "too_close_to_tell": 5}, "on_each_pair's_order": {"agree": 0, "disagree": 0, "too_close_to_tell": 10}, "mean_difference": -0.01, "mean_absolute_difference_as_percent_of_the_mean_size": null, "mean_absolute_difference_in_changes_between_members_as_percent_of_their_mean_size": null}}}]}